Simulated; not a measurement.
{"formula": "CoZr6N4", "space_group": "Cmcm", "property": "magnetic moments under pressure", "method": {"name": "r²SCAN, from cells of slightly less and more volume with the shape and atoms relaxed, at 0 K", "program": "dft", "known_error": "In our tests of r²SCAN on three strongly magnetic metals, the net moment's fall with pressure was within 12% of the measured one in two of them, but three times too small in YFe₂, and in 29 crystals whose d ln m/d ln V was 1 or more, another meta-GGA found no magnetic order in half, and typically differed by a factor of two in the rest."}, "notes": ["The remaining notes are on the crystal's structure and ground state.", "r²SCAN can give a metal moments that are too large, or that the real one lacks, and can choose the wrong order."], "caution": "The crystal's structure or ground state is in some doubt; see the notes after the results.", "structure": {"cell": {"a": 3.264, "b": 10.962, "c": 17.109}, "sites": [["Co", "4c", 0, 0.1598, 0.25], ["Zr", "4a", 0, 0, 0], ["Zr", "4c", 0, 0.8389, 0.25], ["Zr", "8f", 0, 0.2748, 0.0805], ["Zr", "8f", 0, 0.4583, 0.6552], ["N", "8f", 0, 0.094, 0.6205], ["N", "8f", 0, 0.3627, 0.5394]], "relaxed_in": "r²SCAN", "starting_structure": "a calculated one from the Alexandria database"}, "values": {"log_moment_slope_with_log_volume": 8.3, "hydrostatic_bulk_modulus_GPa": 200}, "ground_state": {"method": "r²SCAN", "program": "dft", "energy_above_hull_meV_per_atom": 0, "magnetic_order": "antiferromagnetic", "kind_of_order_is_decided_in_this_method": false}, "notes_on_the_results": {"notes": ["With 2% less and more volume (steps of 0.02 in ln V), and the shape and atoms relaxed, in the same magnetic order, the pressure changes by +4.16 and −3.84 GPa, which is a bulk modulus of 200 GPa. Each 1% of volume changes a by 0.32%, b by 0.32% and c by 0.36%.", "The integral of the spin density's size, which is 0.12 μB per atom, changes by −17.83% when squeezed and by +15.35% when stretched, so d ln m/d ln V is 8.30.", "The remaining notes are on the crystal's structure and ground state.", "The magnetic order is undecided, since the lowest states are too close to rank with confidence."]}, "run_times": {"this_property": ["r²SCAN relaxation in a fixed cell, 6 runs (22 atoms, 300 k-points, spin-polarised): from 3.7 min (3 steps) to 4.8 min (4 steps) on 16 vCPUs (Intel Xeon), summing to 25 min."]}}